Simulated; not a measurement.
{"formula": "Ta2Nb5Cr", "space_group": "Pbam", "property": "relaxed structure and formation energy", "method": {"name": "r²SCAN", "program": "dft", "known_error": "On magnetic metals in our tests, it missed measured formation enthalpies by 0.08 eV per atom and volumes by 2% on average. Its competing phases and elements may have used any of our builds. Put on one zero, their energies agreed within 0.13 meV per atom in nine of ten, but about one magnetic run in fifty ended in another state."}, "notes": ["A learned potential took the relaxation's first steps, and DFT finished it. No distortion of lower symmetry was looked for, except any that an order of spins or orbitals brings, so the crystal may be unstable against one.", "The values with spin–orbit coupling rest on a further run, with no atom moved and the spins started along c. All the others leave it out.", "The hull is built from a list of measured and predicted phases of these elements, in the same method. Most of those were relaxed by a learned potential and then loosely by DFT, which in a few left the potential's cell as it was.", "In our tests the cohesive energies of 22 transition metals missed by 0.4 eV per atom on average, and a compound carries its elements' errors in proportion.", "The states at the Fermi level are averaged over about 0.1 eV.", "A label such as Nb1 counts that element's sites, in the structure's order.", "The formation energy is relative to bcc Ta, bcc Nb and antiferromagnetic bcc Cr.", "Our list of phases has no other structure of this formula, so none was compared.", "r²SCAN puts the magnetic metals Cr, Fe and Co too low in energy beside many of their compounds, so one that has been made can seem unstable, most of all where that element is among its competing phases. In our tests, the formation energies of CoSb, Co₂P, Zr₂Co, HfCo₂, FeGe, FeSi and Cr₃Si lay about 0.1 to 0.2 eV per atom above measured ones, but those of Pt's alloys with Cr or Fe (CrPt₃, FePt, FePt₃ and Fe₃Pt) lay about as far below.", "r²SCAN can give a metal moments that are too large, or that the real one lacks, and can choose the wrong order."], "caution": "Some of these results are doubtful; see the notes after them.", "values": {"formation_energy_eV_per_atom": 0.061, "energy_above_hull_meV_per_atom": 65, "cohesive_energy_eV_per_atom": 6.38, "band_gap_eV": 0.0, "states_at_fermi_level_per_eV_per_atom": 0.96, "unenhanced_sommerfeld_coefficient_mJ_per_K2_per_mol_of_atoms": 2.25, "density_g_per_cm3": 10.38, "volume_Å3_per_atom": 17.57, "magnetic_order": "antiferromagnetic", "kind_of_order_is_decided_in_this_method": true, "net_moment_μB_per_formula_unit": 0.0, "formation_energy_with_spin_orbit_eV_per_atom": 0.059, "band_gap_with_spin_orbit_eV": 0.0, "states_at_fermi_level_with_spin_orbit_per_eV_per_atom": 0.97, "dimensions_of_bonding": 3, "is_polar": false, "nearest_neighbours_Å": {"Nb–Nb": 2.81, "Ta–Cr": 2.82}, "neighbours": {"Ta": "2 Cr at 2.82 Å, 10 Nb (6 at 2.83 to 2.86 and 4 at 3.25 to 3.29 Å) and 2 Ta at 3.30 Å", "Nb1": "8 Nb (4 at 2.81, 2 at 3.30 and 2 at 3.32 Å), 4 Ta at 2.84 Å and 2 Cr at 3.27 Å", "Nb2": "8 Nb (4 at 2.81, 2 at 2.87 and 2 at 3.30 Å), 2 Cr at 2.86 Å and 4 Ta (2 at 3.25, 1 at 3.28 and 1 at 3.29 Å)", "Nb3": "9 Nb (4 at 2.81 to 2.87 and 5 at 3.27 to 3.32 Å), 4 Ta (2 at 2.83 and 2 at 2.86 Å) and 1 Cr at 3.21 Å", "Cr": "4 Ta at 2.82 Å, 8 Nb (4 at 2.86, 2 at 3.21 and 2 at 3.27 Å) and 2 Cr at 3.30 Å"}, "lowest_mixture_of_other_formulas": [{"formula": "Ta3Nb13", "space_group": "Amm2", "share_of_atoms": 0.471, "formation_energy_eV_per_atom": -0.003, "structure_is_from": "Alexandria"}, {"formula": "Ta2Nb3", "space_group": "C2/m", "share_of_atoms": 0.404, "formation_energy_eV_per_atom": -0.005, "structure_is_by_analogy": true}, {"formula": "Cr", "share_of_atoms": 0.125}], "energy_above_that_mixture_meV_per_atom": 65}, "structure": {"cell": {"a": 6.538, "b": 13.049, "c": 3.295}, "sites": [["Ta", "4g", 0.2467, 0.376, 0], ["Nb", "2b", 0, 0, 0.5], ["Nb", "4g", 0.2435, 0.125, 0], ["Nb", "4h", 0.0067, 0.7458, 0.5], ["Cr", "2d", 0, 0.5, 0.5]], "relaxed_in": "r²SCAN", "before_relaxation": {"source": "a calculated one from the Alexandria database", "space_group": "Pbam", "cell": {"a": 6.551, "b": 13.104, "c": 3.257}, "sites": [["Ta", "4g", 0.2286, 0.3812, 0], ["Nb", "2b", 0, 0, 0.5], ["Nb", "4g", 0.2485, 0.1223, 0], ["Nb", "4h", 0.015, 0.7506, 0.5], ["Cr", "2d", 0, 0.5, 0.5]]}}, "notes_on_the_results": {"notes": ["In its magnetic order, a distortion shifts atoms by up to 0.01 Å, which is averaged out in the structure that is given."]}, "run_times": {"relaxation_and_ground_state": ["The learned potential PET-OMat, first guess at the structure, which DFT may not use (16 atoms): 10 s on 4 vCPUs (AMD EPYC).", "r²SCAN single point, 3 runs (16 atoms): from 28 s (112 k-points, light settings) to 38 s (36 k-points, spin-polarised) on 4 vCPUs (Intel Xeon), summing to 1.7 min.", "r²SCAN single point, 24 runs: from 9 s (16 atoms, 96 k-points, spin-polarised, light settings) to 5.6 min (64 atoms, 108 k-points, spin-polarised) on 16 vCPUs, summing to 23 min.", "r²SCAN relaxation, 10 runs: from 23 s (16 atoms, 360 k-points, 5 steps) to 5.8 min (64 atoms, 108 k-points, spin-polarised, 6 steps) on 16 vCPUs, summing to 19 min.", "r²SCAN single point with band energies (32 atoms, 180 k-points, bands at 78 k-points, spin-polarised): 2.1 min on 16 vCPUs (AMD EPYC).", "r²SCAN single point with density of states (32 atoms, 75 k-points, 600-point k-mesh for the density of states, spin-polarised): 3.6 min on 16 vCPUs (Intel Xeon).", "r²SCAN+SOC single point with density of states (32 atoms, 75 k-points, 600-point k-mesh for the density of states): 10 min on 16 vCPUs (Intel Xeon).", "Together these used 16 vCPU-hours."]}}